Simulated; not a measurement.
{"formula": "Na3UF8", "space_group": "I4/mmm", "property": "Bader charges", "method": {"name": "r²SCAN+U (U = 1 eV on uranium), with Bader's analysis of the density", "program": "our DFT code", "known_error": "In our tests on over 100 crystals, our DFT code's and VASP's mean charges of an element differed by 0.01 e in the median, and by about 0.3 e at most, in perchlorates, where our DFT code's match a calculation with all the electrons."}, "notes": ["A Bader charge is not an oxidation state: in a salt it's usually smaller, and in an alloy it also counts how the atoms share the space.", "Our own script averages the atoms' charges, and gives any maximum of the density on a bond between two like atoms of a non-metal or metalloid to those atoms.", "The values leave out spin–orbit coupling.", "The remaining notes are on the crystal's structure and ground state.", "The ground state's moments on uranium are the spins alone, without the orbital moments that spin–orbit coupling brings. The real moments on uranium, and their order, may be quite different, or they may vanish.", "In our tests on UO₂, CeO₂ and CeF₃, the gap in r²SCAN+U was about 1 to 3 eV too narrow (against the measured gaps in Chen and Kaltsoyannis, J. Phys. Chem. C 126, 11426, 2022; Lukens et al., Chemical Science, 2023; and Itoh et al., Journal of Luminescence, 2009).", "With spin–orbit coupling a gap in r²SCAN+U is usually too narrow, so it needn't be nearer the real one than the gap without.", "r²SCAN+U can choose the wrong magnetic order, or give one to a crystal that really has none."], "caution": "The crystal's structure or ground state is in some doubt; see the notes after the results.", "structure": {"cell": {"a": 5.405, "c": 10.796}, "sites": [["Na", "2a", 0, 0, 0], ["Na", "4d", 0, 0.5, 0.25], ["U", "2b", 0, 0, 0.5], ["F", "16m", 0.2343, 0.2343, 0.3825]], "relaxed_in": "r²SCAN+U (U = 1 eV on uranium)", "starting_structure": "a calculated one from the Materials Project"}, "values": {"mean_charges_e": {"Na": 0.92, "U": 3.2, "F": -0.74}, "mean_basin_volumes_Å3": {"Na": 8.0, "U": 14.3, "F": 14.7}}, "ground_state": {"method": "r²SCAN+U", "program": "our DFT code", "energy_above_hull_meV_per_atom": 0, "magnetic_order": "ferromagnetic", "kind_of_order_is_decided_in_this_method": false}, "notes_on_the_results": {"notes": ["The remaining notes are on the crystal's structure and ground state.", "The magnetic order is undecided, since the lowest states are too close to rank with confidence.", "The gap depends on the order: in r²SCAN+U and on the same k-points, another state, with opposed spins and no net moment, has a gap that is 0.09 eV wider."]}, "run_times": {"this_property": ["Our DFT code, r²SCAN+U single point with Bader charges (12 atoms, 256 k-points, spin-polarised): 33 s on 4 vCPUs (AMD EPYC)."]}}